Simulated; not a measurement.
{"formula": "KLa2OsO6", "space_group": "P2_1/c", "property": "relaxed structure and formation energy", "method": {"name": "r²SCAN", "program": "dft", "known_error": "On oxides and halides in our tests, it missed measured formation enthalpies by 0.07 eV per atom and volumes by 1% on average. Its competing phases and elements may have used any of our builds. Put on one zero, their energies agreed within 0.13 meV per atom in nine of ten, but about one magnetic run in fifty ended in another state."}, "notes": ["The values with spin–orbit coupling rest on a further run, with no atom moved and the spins started along c. All the others leave it out.", "The hull is built from a list of measured and predicted phases of these elements, in the same method. Most of those were relaxed by a learned potential and then loosely by DFT, which in a few left the potential's cell as it was.", "In our tests the cohesive energies of 22 transition metals missed by 0.4 eV per atom on average, and a compound carries its elements' errors in proportion.", "A label such as O1 counts that element's sites, in the structure's order.", "The formation energy is relative to bcc K, double hcp La, hcp Os and O₂ molecules.", "Our list of phases has no other structure of this formula, so none was compared.", "Its gap is called direct or indirect in the zone of the magnetic cell, which is twice as large as the crystal's primitive cell and folds its bands.", "With spin–orbit coupling a gap in r²SCAN is usually too narrow, so it needn't be nearer the real one than the gap without.", "The magnetic orders were compared without spin–orbit coupling, which is strong on Os, and can change which is lowest.", "r²SCAN can choose the wrong magnetic order, or give one to a crystal that really has none."], "caution": "Some of these results are doubtful; see the notes after them.", "values": {"formation_energy_eV_per_atom": -2.568, "energy_above_hull_meV_per_atom": 39, "cohesive_energy_eV_per_atom": 5.96, "band_gap_eV": 1.56, "gap_is_direct": true, "least_direct_gap_eV": 1.56, "density_g_per_cm3": 6.68, "volume_Å3_per_atom": 14.98, "magnetic_order": "antiferromagnetic", "kind_of_order_is_decided_in_this_method": true, "net_moment_μB_per_formula_unit": 0.0, "formation_energy_with_spin_orbit_eV_per_atom": -2.57, "band_gap_with_spin_orbit_eV": 1.31, "dimensions_of_bonding": 3, "is_polar": false, "nearest_neighbours_Å": {"Os–O": 1.96, "La–O": 2.38, "K–O": 2.49}, "neighbours": {"K": "6 O (2 at 2.49, 2 at 2.66 and 2 at 2.68 Å) [KO₆ octahedron, angles 77 to 103°]", "La": "7 O (6 at 2.38 to 2.65 and 1 at 3.06 Å) [1 more O at 3.46 Å]", "Os": "6 O (2 at 1.96, 2 at 1.98 and 2 at 1.99 Å) [OsO₆ octahedron]", "O1": "1 Os at 1.96 Å, 3 La (1 at 2.39, 1 at 2.65 and 1 at 3.06 Å) and 1 K at 2.49 Å", "O2": "1 Os at 1.99 Å, 2 La at 2.42 and 2.59 Å and 1 K at 2.68 Å", "O3": "1 Os at 1.98 Å, 2 La at 2.38 and 2.42 Å and 1 K at 2.66 Å"}, "shortest_distances_of_other_pairs_Å": {"K–La": 3.41, "La–Os": 3.45, "La–La": 3.99}, "lowest_mixture_of_other_formulas": [{"formula": "La2OsO5", "space_group": "I4/m", "share_of_atoms": 0.4, "formation_energy_eV_per_atom": -2.839, "structure_is_by_analogy": true}, {"formula": "K2OsO4", "space_group": "Amm2", "share_of_atoms": 0.35, "formation_energy_eV_per_atom": -1.574, "structure_is_from": "our own calculations"}, {"formula": "La2O3", "space_group": "P-3m1", "share_of_atoms": 0.25, "formation_energy_eV_per_atom": -3.683, "structure_is_from": "the Materials Project"}], "energy_above_that_mixture_meV_per_atom": 39}, "structure": {"cell": {"a": 5.711, "b": 6.254, "c": 10.01, "beta": 123.04}, "sites": [["K", "2a", 0, 0, 0], ["La", "4e", 0.2163, 0.0536, 0.7341], ["Os", "2d", 0.5, 0, 0.5], ["O", "4e", 0.1704, 0.153, 0.4632], ["O", "4e", 0.2562, 0.7458, 0.3981], ["O", "4e", 0.4259, 0.0951, 0.2919]], "relaxed_in": "r²SCAN", "before_relaxation": {"source": "a guess, made by putting other elements into a known structure and scaling its cell", "space_group": "P2_1/c", "cell": {"a": 5.861, "b": 6.216, "c": 10.19, "beta": 124.53}, "sites": [["K", "2a", 0, 0, 0], ["La", "4e", 0.232, 0.0644, 0.7481], ["Os", "2d", 0.5, 0, 0.5], ["O", "4e", 0.1647, 0.1763, 0.4521], ["O", "4e", 0.2711, 0.7212, 0.4402], ["O", "4e", 0.3744, 0.0413, 0.2694]]}}, "notes_on_the_results": {"notes": ["DFT reaches this structure both by itself and after a learned potential has taken the relaxation's first steps. No distortion of lower symmetry was looked for, except any that an order of spins or orbitals brings, so the crystal may be unstable against one.", "The crystal's relaxation moved far from the starting structure.", "Through its 7 O, La shares edges with 3 La and 3 Os, and corners with 4 La and 1 Os. Through its 6 O, Os shares edges with 6 La, and corners with 2 La. That count leaves out K.", "Its band edges weren't searched for again with spin–orbit coupling, so its gap with that may be too wide.", "Without a U, the gap in r²SCAN of a compound with moments on an open d shell can be several times too narrow."]}, "run_times": {"relaxation_and_ground_state": ["The learned potential PET-MAD, first guess at the structure, which DFT may not use (20 atoms): 13 s on 4 vCPUs (Intel Xeon).", "r²SCAN single point, 7 runs (20 atoms): from 11 s (24 k-points, light settings) to 33 s (36 k-points, spin-polarised) on 4 vCPUs (Intel Xeon), summing to 2.6 min.", "r²SCAN single point, 9 runs (spin-polarised): from 11 s (40 atoms, 12 k-points, light settings) to 45 s (20 atoms, 126 k-points) on 16 vCPUs (Intel Xeon), summing to 3.6 min.", "r²SCAN relaxation, 2 runs (20 atoms, spin-polarised): 9 s (36 k-points, 5 steps) and 15 s (24 k-points, 6 steps) on 16 vCPUs (Intel Xeon).", "r²SCAN single point with band energies, 3 runs (40 atoms, spin-polarised): from 20 s (12 k-points, bands at 12 k-points) to 85 s (72 k-points, bands at 53 k-points) on 16 vCPUs (Intel Xeon), summing to 2.9 min.", "r²SCAN+SOC single point with band energies (40 atoms, 12 k-points, bands at 12 k-points): 74 s on 16 vCPUs (Intel Xeon).", "Together these used 2.4 vCPU-hours."]}}